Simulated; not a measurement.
{"formula": "VPd9Zn2", "space_group": "P4/mmm", "property": "altermagnetism and spin splitting", "method": {"name": "r²SCAN", "program": "dft", "known_error": "Its classing of a given order agreed with a second analysis for all 137 antiferromagnets in our tests, so it is as sure as the calculated order and structure."}, "notes": ["In the calculated order, spins are opposed in all of the V–V pairs at 3.85 Å and in none at 5.45 Å. The real crystal's pattern can be another.", "The remaining notes are on the crystal's structure and ground state.", "r²SCAN can give a metal moments that are too large, or that the real one lacks, and can choose the wrong order."], "structure": {"cell": {"a": 3.855, "c": 11.709}, "sites": [["V", "1a", 0, 0, 0], ["Pd", "1c", 0.5, 0.5, 0], ["Pd", "2e", 0, 0.5, 0.5], ["Pd", "2h", 0.5, 0.5, 0.3305], ["Pd", "4i", 0, 0.5, 0.1628], ["Zn", "2g", 0, 0, 0.3366]], "relaxed_in": "r²SCAN", "starting_structure": "a calculated one from the Alexandria database"}, "values": {"is_altermagnet": false, "largest_spin_moment_within_a_sphere_μB": 1.45}, "ground_state": {"method": "r²SCAN", "program": "dft", "energy_above_hull_meV_per_atom": 27, "magnetic_order": "antiferromagnetic"}, "notes_on_the_results": {"notes": ["It isn't an altermagnet, since a translation takes one spin's atoms to the other's, which makes the two spins' bands the same at every k-point. None of the orders that were searched is one."]}}